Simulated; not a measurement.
{"formula": "CaCoP2O7", "space_group": "P-1", "property": "infrared spectrum", "method": {"name": "r²SCAN+U (U = 2.3 eV on Co), from the harmonic vibrations at Γ and the Born charges, with those charges from Berry phases, and with the electronic permittivity in HSE06", "program": "dft", "known_error": "In our tests of r²SCAN on 200 measured infrared and Raman lines of 41 crystals, half of the frequencies were within 1.6% and nine in ten within 7%, soft ones worst, but no intensity was compared with a measurement; none of those tests was on a magnet."}, "notes": ["In our tests HSE06's electronic permittivity was 5% below the measured one in MnO, and 7 to 25% below PBEsol+U's in four oxides.", "By symmetry, the optical modes are 33Ag, seen in Raman spectra alone; and 30Au, seen in infrared spectra alone.", "The lines are at their harmonic, transverse frequencies. Stability away from Γ wasn't calculated. Intensities are areas, averaged over directions and for a mole of the formula as it's written. A relative one has the largest as 100, and is null where symmetry forbids the line. Only the main shares of the kinetic energy are given. A line with no motion named may still stretch bonds.", "The remaining notes are on the crystal's structure and ground state.", "In our tests on oxides, the gap in r²SCAN with a U missed measured ones by 0.5 eV on average, and was about as often too wide as too narrow.", "r²SCAN+U can choose the wrong magnetic order, or give one to a crystal that really has none."], "caution": "The crystal's structure or ground state is in some doubt; see the notes after the results.", "values": {"infrared_active_lines": 30, "strongest_line_cm-1": 1131, "its_intensity_km_per_mol": 1181, "total_intensity_km_per_mol": 7518, "highest_polar_longitudinal_frequency_cm-1": 1242, "lines": [{"frequency_cm-1": 76, "symmetry": "Ag", "relative_intensity": null, "raman_active": true, "kinetic_energy": "Ca 55%, O 35%"}, {"frequency_cm-1": 107, "symmetry": "Ag", "relative_intensity": null, "raman_active": true, "kinetic_energy": "Co 35%, Ca 33%, O 28%"}, {"frequency_cm-1": 111, "symmetry": "Au", "relative_intensity": 4, "raman_active": false, "kinetic_energy": "Ca 43%, O 31%, Co 19%"}, {"frequency_cm-1": 121, "symmetry": "Ag", "relative_intensity": null, "raman_active": true, "kinetic_energy": "O 50%, P 24%, Ca 19%"}, {"frequency_cm-1": 124, "symmetry": "Au", "relative_intensity": 11, "raman_active": false, "kinetic_energy": "Ca 66%, O 17%"}, {"frequency_cm-1": 135, "symmetry": "Ag", "relative_intensity": null, "raman_active": true, "kinetic_energy": "O 68%, Co 23%"}, {"frequency_cm-1": 146, "symmetry": "Ag", "relative_intensity": null, "raman_active": true, "kinetic_energy": "Co 38%, Ca 25%, O 23%"}, {"frequency_cm-1": 167, "symmetry": "Ag", "relative_intensity": null, "raman_active": true, "kinetic_energy": "O 43%, Co 34%, P 16%"}, {"frequency_cm-1": 168, "symmetry": "Au", "relative_intensity": 4, "raman_active": false, "kinetic_energy": "O 80%", "motion": "bends P₂O₇ groups"}, {"frequency_cm-1": 175, "symmetry": "Au", "relative_intensity": 10, "raman_active": false, "kinetic_energy": "O 52%, Co 26%, P 16%"}, {"frequency_cm-1": 178, "symmetry": "Ag", "relative_intensity": null, "raman_active": true, "kinetic_energy": "O 49%, P 20%, Co 17%"}, {"frequency_cm-1": 184, "symmetry": "Ag", "relative_intensity": null, "raman_active": true, "kinetic_energy": "Co 64%, O 21%"}, {"frequency_cm-1": 193, "symmetry": "Au", "relative_intensity": 14, "raman_active": false, "kinetic_energy": "O 53%, Co 37%"}, {"frequency_cm-1": 204, "symmetry": "Au", "relative_intensity": 6, "raman_active": false, "kinetic_energy": "Co 41%, O 32%, Ca 23%"}, {"frequency_cm-1": 206, "symmetry": "Ag", "relative_intensity": null, "raman_active": true, "kinetic_energy": "O 63%, P 16%"}, {"frequency_cm-1": 209, "symmetry": "Ag", "relative_intensity": null, "raman_active": true, "kinetic_energy": "O 80%"}, {"frequency_cm-1": 211, "symmetry": "Au", "relative_intensity": 2, "raman_active": false, "kinetic_energy": "O 65%, Co 22%"}, {"frequency_cm-1": 236, "symmetry": "Au", "relative_intensity": 19, "raman_active": false, "kinetic_energy": "O 47%, Co 26%, Ca 21%"}, {"frequency_cm-1": 240, "symmetry": "Ag", "relative_intensity": null, "raman_active": true, "kinetic_energy": "O 65%, Co 16%"}, {"frequency_cm-1": 246, "symmetry": "Au", "relative_intensity": 14, "raman_active": false, "kinetic_energy": "O 56%, Co 18%"}, {"frequency_cm-1": 249, "symmetry": "Ag", "relative_intensity": null, "raman_active": true, "kinetic_energy": "O 61%"}, {"frequency_cm-1": 259, "symmetry": "Ag", "relative_intensity": null, "raman_active": true, "kinetic_energy": "Ca 44%, O 36%"}, {"frequency_cm-1": 265, "symmetry": "Au", "relative_intensity": 4, "raman_active": false, "kinetic_energy": "O 75%"}, {"frequency_cm-1": 268, "symmetry": "Au", "relative_intensity": 3, "raman_active": false, "kinetic_energy": "O 75%"}, {"frequency_cm-1": 280, "symmetry": "Ag", "relative_intensity": null, "raman_active": true, "kinetic_energy": "O 68%, Co 19%", "motion": "stretches Co–O"}, {"frequency_cm-1": 309, "symmetry": "Au", "relative_intensity": 19, "raman_active": false, "kinetic_energy": "O 48%, Ca 38%"}, {"frequency_cm-1": 316, "symmetry": "Ag", "relative_intensity": null, "raman_active": true, "kinetic_energy": "O 53%, Ca 38%"}, {"frequency_cm-1": 353, "symmetry": "Ag", "relative_intensity": null, "raman_active": true, "kinetic_energy": "O 86%", "motion": "bends P₂O₇ groups"}, {"frequency_cm-1": 358, "symmetry": "Au", "relative_intensity": 1, "raman_active": false, "kinetic_energy": "O 86%", "motion": "bends P₂O₇ groups"}, {"frequency_cm-1": 368, "symmetry": "Au", "relative_intensity": 2, "raman_active": false, "kinetic_energy": "O 85%", "motion": "bends P₂O₇ groups"}, {"frequency_cm-1": 377, "symmetry": "Ag", "relative_intensity": null, "raman_active": true, "kinetic_energy": "O 86%", "motion": "bends P₂O₇ groups"}, {"frequency_cm-1": 402, "symmetry": "Ag", "relative_intensity": null, "raman_active": true, "kinetic_energy": "O 89%", "motion": "bends P₂O₇ groups"}, {"frequency_cm-1": 414, "symmetry": "Au", "relative_intensity": 5, "raman_active": false, "kinetic_energy": "O 90%", "motion": "bends P₂O₇ groups"}, {"frequency_cm-1": 425, "symmetry": "Ag", "relative_intensity": null, "raman_active": true, "kinetic_energy": "O 95%", "motion": "bends P₂O₇ groups"}, {"frequency_cm-1": 438, "symmetry": "Au", "relative_intensity": 2, "raman_active": false, "kinetic_energy": "O 91%", "motion": "bends P₂O₇ groups"}, {"frequency_cm-1": 483, "symmetry": "Ag", "relative_intensity": null, "raman_active": true, "kinetic_energy": "O 90%", "motion": "bends P₂O₇ groups"}, {"frequency_cm-1": 488, "symmetry": "Au", "relative_intensity": 10, "raman_active": false, "kinetic_energy": "O 84%, P 16%", "motion": "bends P₂O₇ groups"}, {"frequency_cm-1": 516, "symmetry": "Ag", "relative_intensity": null, "raman_active": true, "kinetic_energy": "O 76%, P 21%", "motion": "bends P₂O₇ groups"}, {"frequency_cm-1": 534, "symmetry": "Au", "relative_intensity": 46, "raman_active": false, "kinetic_energy": "O 68%, P 30%", "motion": "bends P₂O₇ groups"}, {"frequency_cm-1": 538, "symmetry": "Au", "relative_intensity": 14, "raman_active": false, "kinetic_energy": "O 69%, P 30%", "motion": "bends P₂O₇ groups"}, {"frequency_cm-1": 541, "symmetry": "Au", "relative_intensity": 8, "raman_active": false, "kinetic_energy": "O 82%, P 17%", "motion": "bends P₂O₇ groups"}, {"frequency_cm-1": 541, "symmetry": "Ag", "relative_intensity": null, "raman_active": true, "kinetic_energy": "O 79%, P 20%", "motion": "bends P₂O₇ groups"}, {"frequency_cm-1": 556, "symmetry": "Au", "relative_intensity": 13, "raman_active": false, "kinetic_energy": "O 76%, P 23%", "motion": "bends P₂O₇ groups"}, {"frequency_cm-1": 561, "symmetry": "Ag", "relative_intensity": null, "raman_active": true, "kinetic_energy": "O 65%, P 34%", "motion": "bends P₂O₇ groups"}, {"frequency_cm-1": 582, "symmetry": "Ag", "relative_intensity": null, "raman_active": true, "kinetic_energy": "O 75%, P 23%", "motion": "bends P₂O₇ groups"}, {"frequency_cm-1": 609, "symmetry": "Au", "relative_intensity": 3, "raman_active": false, "kinetic_energy": "O 79%, P 20%", "motion": "bends P₂O₇ groups"}, {"frequency_cm-1": 614, "symmetry": "Ag", "relative_intensity": null, "raman_active": true, "kinetic_energy": "O 77%, P 22%", "motion": "bends P₂O₇ groups"}, {"frequency_cm-1": 736, "symmetry": "Au", "relative_intensity": 11, "raman_active": false, "kinetic_energy": "O 50%, P 49%", "motion": "stretches P–O symmetrically"}, {"frequency_cm-1": 754, "symmetry": "Ag", "relative_intensity": null, "raman_active": true, "kinetic_energy": "O 54%, P 46%", "motion": "stretches P–O symmetrically"}, {"frequency_cm-1": 931, "symmetry": "Au", "relative_intensity": 59, "raman_active": false, "kinetic_energy": "O 82%, P 18%", "motion": "stretches P–O"}, {"frequency_cm-1": 933, "symmetry": "Ag", "relative_intensity": null, "raman_active": true, "kinetic_energy": "O 84%, P 16%", "motion": "stretches P–O"}, {"frequency_cm-1": 997, "symmetry": "Au", "relative_intensity": 52, "raman_active": false, "kinetic_energy": "O 78%, P 22%", "motion": "stretches P–O"}, {"frequency_cm-1": 1025, "symmetry": "Ag", "relative_intensity": null, "raman_active": true, "kinetic_energy": "O 92%", "motion": "stretches P–O"}, {"frequency_cm-1": 1035, "symmetry": "Au", "relative_intensity": 53, "raman_active": false, "kinetic_energy": "O 84%, P 16%", "motion": "stretches P–O antisymmetrically"}, {"frequency_cm-1": 1035, "symmetry": "Ag", "relative_intensity": null, "raman_active": true, "kinetic_energy": "O 69%, P 31%", "motion": "stretches P–O"}, {"frequency_cm-1": 1052, "symmetry": "Au", "relative_intensity": 71, "raman_active": false, "kinetic_energy": "O 68%, P 32%", "motion": "stretches P–O"}, {"frequency_cm-1": 1054, "symmetry": "Ag", "relative_intensity": null, "raman_active": true, "kinetic_energy": "O 61%, P 39%", "motion": "stretches P–O antisymmetrically"}, {"frequency_cm-1": 1082, "symmetry": "Ag", "relative_intensity": null, "raman_active": true, "kinetic_energy": "O 61%, P 39%", "motion": "stretches P–O antisymmetrically"}, {"frequency_cm-1": 1106, "symmetry": "Au", "relative_intensity": 48, "raman_active": false, "kinetic_energy": "O 57%, P 42%", "motion": "stretches P–O antisymmetrically"}, {"frequency_cm-1": 1131, "symmetry": "Au", "relative_intensity": 100, "raman_active": false, "kinetic_energy": "O 57%, P 43%", "motion": "stretches P–O antisymmetrically"}, {"frequency_cm-1": 1133, "symmetry": "Ag", "relative_intensity": null, "raman_active": true, "kinetic_energy": "O 57%, P 43%", "motion": "stretches P–O antisymmetrically"}, {"frequency_cm-1": 1168, "symmetry": "Au", "relative_intensity": 30, "raman_active": false, "kinetic_energy": "O 58%, P 42%", "motion": "stretches P–O antisymmetrically"}, {"frequency_cm-1": 1184, "symmetry": "Ag", "relative_intensity": null, "raman_active": true, "kinetic_energy": "O 59%, P 41%", "motion": "stretches P–O antisymmetrically"}]}, "structure": {"cell": {"a": 6.563, "b": 6.543, "c": 6.462, "alpha": 96.83, "beta": 87.56, "gamma": 114.02}, "sites": [["Ca", "2i", 0.1918, 0.2366, 0.3696], ["Co", "2i", 0.2249, 0.6, 0.8506], ["P", "2i", 0.2544, 0.7333, 0.3585], ["P", "2i", 0.3251, 0.1382, 0.8729], ["O", "2i", 0.1325, 0.5525, 0.1779], ["O", "2i", 0.1382, 0.882, 0.4385], ["O", "2i", 0.1509, 0.8992, 0.8788], ["O", "2i", 0.2565, 0.2929, 0.7642], ["O", "2i", 0.3028, 0.6132, 0.5267], ["O", "2i", 0.4329, 0.2487, 0.0856], ["O", "2i", 0.482, 0.8992, 0.2699]], "relaxed_in": "r²SCAN+U (U = 2.3 eV on Co)", "starting_structure": "a calculated one from the Materials Project"}, "ground_state": {"method": "r²SCAN+U", "program": "dft", "energy_above_hull_meV_per_atom": 5, "magnetic_order": "antiferromagnetic"}, "notes_on_the_results": {"notes": ["The Born charges, as means over directions and each element's atoms, are 2.52 for Ca, 2.39 for Co, 3.58 for P and −1.72 for O.", "The remaining notes are on the crystal's structure and ground state.", "The crystal's relaxation moved far from the starting structure.", "The crystal lies 5 meV per atom above another structure of this formula, one built by analogy with a form of CaCuP₂O₇, in space group P2_1/c."]}, "run_times": {"this_property": ["r²SCAN+U finite-difference Γ-point phonons with their ground state (44 atoms, 24 k-points, spin-polarised): 4.2 h on 16 vCPUs (AMD EPYC).", "r²SCAN+U single point with Berry-phase polarisation, 67 runs (44 atoms, 36 k-points, spin-polarised): 3.0 to 6.7 min each on 16 vCPUs, summing to 5.9 h.", "HSE06 single point (44 atoms, 8 k-points, spin-polarised): 16 min on 16 vCPUs (AMD EPYC).", "HSE06 DFPT permittivity and Born charges with their ground state (44 atoms, 8 k-points, spin-polarised): 46 min on 32 vCPUs (AMD EPYC).", "Together these used 190 vCPU-hours."]}}